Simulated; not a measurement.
{"formula": "Ga2GeTe", "space_group": "I-42d", "property": "surface energy and band edges", "of": {"face": "(0 0 1)", "termination": "half a plane of Ga, with GeTe at 1.49 Å beneath it as cut"}, "method": {"name": "r²SCAN+rVV10 on a slab, with HSE06 for the band edges that are marked so", "program": "dft", "known_error": "In our tests on ten faces, ionisation energies were on average 0.4 eV off in HSE06 and 0.8 in r²SCAN, and up to 1.1 and 1.7 too low (MgO), and seven faces' affinities 0.3 and 0.4 eV off on average, and up to 0.9 and 1.2; the surface energy is untested."}, "notes": ["The band edges are the crystal's own, and leave out the face's states in the gap.", "The cut leaves half of one plane on each side, and a face that ends in a whole plane can have very different values.", "The cut breaks 5.7 Ga–Ge (2.43 Å) and 5.7 Ga–Te (2.73 Å) bonds per nm², for the two new faces together.", "The slab is bare and stoichiometric. A learned potential (PET-OMat) chose its cut and starting positions, from which r²SCAN+rVV10 relaxed it, with its middle held. A reconstruction may have been missed.", "The remaining notes are on the crystal's structure and ground state.", "Without spin–orbit coupling, a narrow gap in r²SCAN+rVV10 of a compound of Sb, Te, Hg or Tl can be too wide as well as too narrow.", "With spin–orbit coupling a gap in r²SCAN+rVV10 is usually too narrow, so it needn't be nearer the real one than the gap without."], "caution": "Some of these results are doubtful; see the notes after them.", "structure": {"cell": {"a": 5.934, "c": 11.879}, "sites": [["Ga", "8d", 0.2056, 0.25, 0.125], ["Ge", "4a", 0, 0, 0], ["Te", "4b", 0, 0, 0.5]], "relaxed_in": "r²SCAN+rVV10", "starting_structure": "a calculated one from the Alexandria database", "slab": {"atoms": 32, "thickness_A": 23.8, "surface_cell": {"a": 5.93, "b": 5.93, "gamma": 90.0}}}, "values": {"surface_energy_J_per_m2": 0.92, "ionisation_energy_eV": 4.62, "electron_affinity_eV": 3.85, "ionisation_energy_hse06_eV": 4.73, "electron_affinity_hse06_eV": 3.59, "gap_at_face_eV": 0.64, "empty_surface_states_below_conduction_bottom_eV": 0.14, "tensile_surface_stress_averaged_over_directions_N_per_m": 0.3, "outer_atoms_move_out_from_slab_middle_A": {"Ga": -1.24}}, "ground_state": {"method": "r²SCAN+rVV10", "program": "dft", "energy_above_hull_meV_per_atom": 0, "magnetic_order": "none"}, "notes_on_the_results": {"notes": ["Relaxing moves Ga atoms by up to 1.3 Å, so the values are of a face that has rearranged, and may no longer end as it was cut.", "The values leave out spin–orbit coupling, which takes the crystal's gap from 0.78 to 0.61 eV, and can move both band edges."]}, "run_times": {"this_property": ["The learned potential PET-OMat, first guess at the structure, which DFT may not use (8 atoms): 7 s on 4 vCPUs (AMD EPYC).", "The learned potential PET-OMat, screening and relaxations of candidate slabs, 3 runs (at most 128 atoms): from 66 s (1 face) to 3.3 min (13 faces) on 16 vCPUs, summing to 6.4 min.", "r²SCAN+rVV10 relaxation in a fixed cell (24 atoms, 16 k-points, cell with vacuum, 5 steps): 3.3 min on 4 vCPUs (Intel Xeon Platinum 8259CL).", "r²SCAN+rVV10 relaxation in a fixed cell, 8 runs (cell with vacuum): from 39 s (24 atoms, 16 k-points, 4 steps) to 4.3 min (64 atoms, 20 k-points, 6 steps) on 16 vCPUs (AMD EPYC), summing to 15 min.", "r²SCAN+rVV10 single point, 8 runs: from 12 s (8 atoms, 144 k-points) to 2.9 min (8 atoms, 1,040 k-points) on 4 vCPUs, summing to 6.7 min.", "r²SCAN+rVV10 single point, 19 runs: from 15 s (16 atoms, 96 k-points) to 7.7 min (64 atoms, 40 k-points, cell with vacuum) on 16 vCPUs, summing to 31 min.", "r²SCAN+rVV10 single point with band energies, 3 runs (cell with vacuum): from 59 s (32 atoms, 25 k-points, bands at 28 k-points) to 2.7 min (64 atoms, 15 k-points, bands at 18 k-points) on 16 vCPUs (AMD EPYC), summing to 5.2 min.", "r²SCAN+rVV10 single point with band energies, 2 runs (8 atoms, bands at 1 k-point): 9 s (75 k-points) and 11 s (5×5×5 k-mesh) on 4 vCPUs (AMD EPYC).", "HSE06 single point with band energies (8 atoms, 75 k-points, bands at 3 k-points): 60 s on 16 vCPUs (Intel Xeon).", "HSE06 single point, 2 runs (24 atoms, 9 k-points, cell with vacuum): 6.3 min each on 16 vCPUs (AMD EPYC).", "HSE06 single point, 2 runs (48 atoms, 6 k-points, cell with vacuum): 36 to 42 min each on 32 vCPUs (AMD EPYC).", "Together these used 61 vCPU-hours.", "These runs were for 6 cuts of its faces together."]}}